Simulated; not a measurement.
{"material": "amorphous SiO₂/largely crystalline HfO₂ with an oxide layer of 50% Al and 50% Ra", "family": "dipole layers between amorphous silica and largely crystalline hafnia", "design": {"dopant": "Ra", "codopant": "Al", "share": 50}, "added_cations_1e14_per_cm2": {"Al": 3.63, "Ra": 3.63}, "method": "Learned potentials made this structure. NEP89 quenched the two films, and PET-MAD relaxed them, and then, with every mass set to 25 u, melted the middle of the stack at 5000 K, held it at 3200 K for 4.5 ps, cooled it to 1400 K in 9 ps and then to 100 K, and relaxed it. r²SCAN at 500 eV (PAW, Γ point, dipole correction) then relaxed it for up to 12 steps, towards 0.12 eV/Å. Atoms tagged 0 stayed where the potentials put them, and those tagged 2 moved as one body. The undoped stacks' and crystalline oxides' values were calculated beforehand in the DFT code, with the same PAW files. A threshold shift is the vacuum step of a blank, which is the same stack with a layer of HfO₂, less this stack's.", "check_against_measurements": "This method missed its check: for six elements, differences between mean shifts were 0.32 V off, where 0.25 was allowed and predicting no change gives 0.44. That supports a large change's direction, and not its size. The other quantities are unchecked. Measured with Al alone, in other stacks: +40 mV for each 10¹⁴/cm² (Suarez-Segovia et al., IEEE Electron Device Letters), and +0.12 V for 0.56 nm of its oxide (Zheng et al., IEEE Transactions on Electron Devices, 2022). No measured shift was compared for Ra.", "limits": "There is no silicon channel, gate metal or fixed charge, and the layer was put at the interface by hand. The potentials have no explicit long-range electrostatics. PET-MAD's energies favour large dipoles more than r²SCAN's do, so it probably exaggerates differences between layers. The slab's free faces can set its gap. The melt's height is fixed by an assumed volume for each oxide, which the added thickness mostly repeats.", "note": "This is one small glass. Its step scatters from glass to glass by 0.6 to 1.2 V, depending on the layer, so only the mean of many is a prediction. A state's shares are as the DFT code divides it among the atoms, and another division would give other shares.", "zero_of_the_shifts": "The blank only adds HfO₂ to HfO₂, which should shift nothing, yet its vacuum step lies 0.26 ± 0.05 V from that of the stack with no layer, for an unknown cause. So the zero of these shifts is unsure by about that much, and those from the blank were mostly more negative than the measured ones.", "threshold_shift_of_all_cells_V": {"mean": -0.494, "standard_error": 0.077, "cells": 127, "mean_from_the_stack_with_no_layer": -0.227}, "r2SCAN": {"vacuum_step_hafnia_less_silica_eV": -2.27, "slab_gap_eV": 3.856, "highest_filled_state_shares": {"O": 0.93, "Si": 0.04, "Hf": 0.0, "Ra": 0.02, "Al": 0.0}, "lowest_empty_state_shares": {"O": 0.39, "Si": 0.0, "Hf": 0.61, "Ra": 0.0, "Al": 0.0}, "threshold_shift_V": 0.412, "largest_force_left_eV_per_angstrom": 0.657, "dopants": {"Al": {"effective_coordination_number": 3.93, "oxygen_bond_angstrom": 1.766, "share_of_its_oxygens_on_Si": 0.5, "share_of_its_oxygens_on_Hf": 0.5}, "Ra": {"effective_coordination_number": 4.88, "oxygen_bond_angstrom": 2.739, "share_of_its_oxygens_on_Si": 0.33, "share_of_its_oxygens_on_Hf": 0.71}}, "Si_O_Si_bridges": 43, "oxygens_on_one_Si": 10, "O_O_bonds": 0}, "structure_from_the_learned_potentials": {"cell_angstrom": [10.5, 10.5, 29.0], "elements": "O O Si O Si O O O O O Si Si O O O O O O O Si O O Si O O O O O Si O O O O Si O Si O Si O O Si O O O Si O O O Si O Si Si Si Si Si O O O O O O O O O Si Si Si Si O Si O Si Hf O O O Hf Hf O O O O O O Hf Hf O O O O O O O O O O O O O O O Hf Hf O O Hf Hf O O Hf Hf O O O Hf O O Hf Hf Hf O Hf O O O O O Hf O O Hf Hf O Hf O O O O Hf Hf O O Hf Hf O O Ra Al Ra O Al Ra Al O O Al Ra O O O O O", "tags": "000100110111100000111011001101010000010101100100101111111100111110000000112212212121222121111221222222112111122221221122112121122211211112121112111111111111111111", "positions_angstrom": [[3.497, 2.172, 6.166], [4.709, 10.22, 8.493], [0.591, 2.062, 8.528], [7.35, 2.537, 8.977], [2.102, 1.363, 6.176], [1.678, 7.81, 5.068], [0.669, 2.045, 10.124], [4.168, 4.828, 12.663], [9.574, 1.588, 8.184], [8.448, 0.89, 10.589], [6.796, 3.89, 9.547], [7.505, 5.054, 12.052], [5.46, 3.939, 10.507], [1.025, 2.388, 5.511], [9.637, 4.157, 6.259], [4.038, 8.484, 5.72], [7.383, 0.137, 8.135], [5.687, 0.768, 6.326], [7.917, 4.398, 10.647], [4.854, 5.234, 11.26], [10.107, 6.373, 10.498], [10.448, 8.305, 8.801], [4.467, 1.011, 9.454], [2.674, 3.175, 11.314], [1.365, 6.654, 7.449], [8.922, 6.267, 7.88], [7.977, 7.74, 9.88], [2.396, 8.019, 9.714], [2.509, 8.99, 5.826], [9.11, 10.419, 12.866], [2.26, 10.498, 5.301], [2.955, 0.962, 9.942], [4.19, 7.248, 8.097], [8.236, 1.189, 9.003], [9.948, 6.637, 5.533], [6.011, 10.142, 7.467], [7.526, 5.428, 5.839], [3.946, 7.529, 9.666], [5.747, 3.474, 6.241], [4.796, 10.194, 13.216], [4.978, 2.168, 6.781], [7.308, 8.465, 12.571], [2.361, 3.556, 13.992], [4.911, 2.234, 8.424], [9.001, 5.64, 6.388], [9.982, 8.02, 12.647], [5.216, 6.1, 6.201], [1.629, 1.094, 7.725], [1.986, 1.704, 10.997], [0.963, 3.523, 7.888], [10.183, 6.501, 12.111], [9.326, 7.16, 9.222], [5.333, 0.964, 12.463], [3.374, 3.391, 12.729], [8.723, 8.892, 13.209], [3.861, 6.06, 10.367], [5.128, 8.304, 10.423], [1.774, 0.936, 12.346], [6.573, 4.87, 8.294], [2.074, 9.091, 7.379], [6.9, 1.299, 12.782], [5.331, 1.021, 10.82], [9.267, 2.457, 12.855], [4.493, 2.284, 13.104], [8.426, 1.283, 12.196], [6.244, 4.941, 6.687], [4.938, 7.596, 6.729], [1.471, 7.997, 8.374], [6.199, 8.6, 7.001], [1.042, 6.544, 5.85], [1.518, 5.007, 5.566], [0.704, 3.779, 6.286], [9.785, 9.148, 19.617], [4.614, 10.364, 20.235], [6.387, 6.494, 22.116], [9.887, 3.971, 21.927], [6.622, 3.79, 19.817], [8.137, 5.378, 22.409], [8.133, 9.258, 23.862], [8.155, 10.277, 20.166], [6.387, 3.969, 21.925], [6.423, 5.072, 18.239], [2.887, 6.493, 22.118], [10.219, 0.011, 18.183], [4.636, 5.379, 22.408], [1.135, 0.131, 22.394], [8.14, 6.819, 23.929], [8.206, 5.224, 20.195], [9.886, 1.25, 22.108], [3.127, 2.381, 18.647], [4.525, 7.785, 19.901], [8.364, 2.75, 19.539], [4.66, 4.886, 20.215], [4.634, 9.258, 23.866], [4.637, 6.818, 23.932], [1.12, 5.152, 20.319], [6.384, 9.222, 21.913], [4.635, 4.005, 23.878], [9.887, 6.496, 22.107], [4.634, 1.563, 23.923], [9.887, 9.225, 21.911], [6.387, 7.968, 23.499], [4.781, 6.334, 18.572], [6.191, 10.109, 18.136], [2.887, 9.219, 21.912], [8.12, 6.447, 18.387], [9.927, 3.965, 19.856], [0.954, 2.638, 19.913], [5.814, 2.409, 18.731], [1.135, 5.379, 22.407], [9.887, 7.966, 23.494], [1.137, 4.005, 23.879], [1.136, 1.562, 23.925], [10.223, 4.044, 15.019], [2.887, 7.968, 23.5], [2.886, 1.246, 22.107], [1.62, 5.173, 16.063], [4.605, 0.895, 18.305], [9.886, 2.712, 23.507], [6.386, 2.711, 23.505], [7.45, 3.392, 15.972], [1.306, 1.179, 18.579], [8.135, 4.004, 23.881], [9.236, 8.064, 17.765], [2.885, 3.969, 21.924], [3.781, 7.385, 17.03], [9.912, 4.934, 18.001], [4.635, 0.13, 22.393], [1.132, 6.818, 23.929], [6.386, 1.246, 22.111], [8.294, 4.6, 14.819], [2.719, 3.988, 19.821], [8.136, 1.563, 23.927], [2.864, 9.05, 19.848], [1.153, 10.281, 20.282], [8.205, 7.775, 19.955], [1.43, 7.873, 19.009], [1.135, 9.257, 23.865], [1.892, 6.903, 17.265], [8.136, 0.132, 22.394], [2.812, 10.278, 18.223], [6.896, 4.353, 13.358], [6.467, 8.985, 19.759], [2.886, 2.712, 23.503], [8.807, 5.756, 12.736], [4.747, 1.056, 16.345], [4.813, 3.471, 15.773], [9.468, 7.782, 16.028], [5.428, 9.161, 15.357], [0.871, 5.811, 12.941], [0.335, 4.101, 16.727], [8.102, 1.279, 17.395], [1.203, 4.84, 14.323], [8.683, 8.847, 14.856], [6.423, 7.54, 18.168], [6.693, 7.901, 11.028], [0.56, 1.019, 14.35], [0.608, 2.436, 17.117], [2.967, 5.311, 18.311], [8.433, 6.271, 15.991], [6.266, 6.137, 11.605], [0.705, 7.743, 15.94]]}, "structure_after_r2SCAN": {"cell_angstrom": [10.5, 10.5, 29.0], "elements": "O O Si O Si O O O O O Si Si O O O O O O O Si O O Si O O O O O Si O O O O Si O Si O Si O O Si O O O Si O O O Si O Si Si Si Si Si O O O O O O O O O Si Si Si Si O Si O Si Hf O O O Hf Hf O O O O O O Hf Hf O O O O O O O O O O O O O O O Hf Hf O O Hf Hf O O Hf Hf O O O Hf O O Hf Hf Hf O Hf O O O O O Hf O O Hf Hf O Hf O O O O Hf Hf O O Hf Hf O O Ra Al Ra O Al Ra Al O O Al Ra O O O O O", "tags": "000100110111100000111011001101010000010101100100101111111100111110000000112212212121222121111221222222112111122221221122112121122211211112121112111111111111111111", "positions_angstrom": [[3.497, 2.172, 6.166], [4.709, 10.22, 8.493], [0.591, 2.062, 8.528], [7.355, 2.526, 9.029], [2.102, 1.363, 6.176], [1.678, 7.81, 5.068], [0.711, 2.044, 10.118], [4.252, 4.757, 12.628], [9.574, 1.588, 8.184], [8.52, 0.8, 10.567], [6.806, 3.901, 9.536], [7.504, 5.11, 11.989], [5.459, 3.956, 10.466], [1.025, 2.388, 5.511], [9.637, 4.157, 6.259], [4.038, 8.484, 5.72], [7.383, 0.137, 8.135], [5.687, 0.768, 6.326], [7.918, 4.482, 10.574], [4.871, 5.246, 11.234], [10.209, 6.258, 10.37], [10.448, 8.305, 8.801], [4.501, 1.003, 9.448], [2.743, 3.073, 11.34], [1.365, 6.654, 7.449], [8.922, 6.267, 7.88], [8.036, 7.695, 9.877], [2.407, 8.042, 9.708], [2.509, 8.99, 5.826], [9.356, 10.378, 12.912], [2.26, 10.498, 5.301], [3.009, 0.914, 9.973], [4.19, 7.248, 8.097], [8.236, 1.189, 9.003], [9.948, 6.637, 5.533], [6.011, 10.142, 7.467], [7.526, 5.428, 5.839], [3.958, 7.556, 9.662], [5.747, 3.474, 6.241], [4.733, 9.979, 12.99], [4.978, 2.168, 6.781], [7.502, 8.452, 12.485], [2.697, 3.327, 13.999], [4.911, 2.234, 8.424], [9.001, 5.64, 6.388], [10.2, 7.917, 12.454], [5.216, 6.1, 6.201], [1.629, 1.094, 7.725], [1.999, 1.635, 11.009], [0.963, 3.523, 7.888], [10.288, 6.346, 11.984], [9.37, 7.124, 9.202], [5.414, 0.743, 12.356], [3.593, 3.251, 12.676], [8.964, 8.794, 13.089], [3.856, 6.103, 10.401], [5.177, 8.315, 10.382], [1.738, 0.804, 12.299], [6.573, 4.87, 8.294], [2.074, 9.091, 7.379], [6.986, 0.848, 12.787], [5.48, 0.947, 10.73], [8.971, 2.537, 12.719], [4.736, 2.146, 12.947], [8.486, 1.108, 12.185], [6.244, 4.941, 6.687], [4.938, 7.596, 6.729], [1.471, 7.997, 8.374], [6.199, 8.6, 7.001], [1.042, 6.544, 5.85], [1.518, 5.007, 5.566], [0.704, 3.779, 6.286], [10.149, 8.545, 19.155], [4.915, 9.819, 19.798], [6.706, 5.893, 21.665], [10.206, 3.37, 21.475], [6.931, 3.221, 19.346], [8.456, 4.777, 21.957], [8.452, 8.656, 23.411], [8.48, 9.685, 19.707], [6.706, 3.368, 21.473], [6.738, 4.53, 17.79], [3.206, 5.892, 21.666], [10.57, -0.565, 17.757], [4.955, 4.778, 21.957], [1.454, -0.47, 21.943], [8.459, 6.218, 23.477], [8.504, 4.623, 19.786], [10.205, 0.649, 21.657], [3.401, 1.84, 18.224], [4.858, 7.238, 19.47], [8.633, 2.135, 19.138], [4.973, 4.34, 19.773], [4.953, 8.657, 23.414], [4.956, 6.217, 23.48], [1.415, 4.576, 19.855], [6.703, 8.621, 21.461], [4.954, 3.404, 23.426], [10.206, 5.895, 21.655], [4.953, 0.962, 23.471], [10.206, 8.624, 21.459], [6.706, 7.367, 23.047], [5.11, 5.83, 18.116], [6.47, 9.556, 17.675], [3.206, 8.618, 21.46], [8.475, 5.85, 17.939], [10.219, 3.296, 19.422], [1.297, 2.046, 19.646], [6.088, 1.902, 18.195], [1.454, 4.778, 21.956], [10.206, 7.365, 23.042], [1.456, 3.404, 23.428], [1.455, 0.961, 23.474], [10.57, 3.368, 14.681], [3.206, 7.367, 23.048], [3.205, 0.644, 21.655], [1.588, 4.861, 15.825], [4.896, 0.353, 17.831], [10.206, 2.111, 23.055], [6.705, 2.11, 23.053], [7.776, 2.82, 15.556], [1.606, 0.654, 18.268], [8.454, 3.403, 23.429], [9.734, 7.401, 17.39], [3.204, 3.368, 21.472], [4.095, 6.914, 16.614], [10.058, 4.339, 17.677], [4.954, -0.472, 21.941], [1.451, 6.216, 23.477], [6.705, 0.645, 21.659], [8.634, 3.857, 14.279], [3.034, 3.479, 19.351], [8.455, 0.962, 23.475], [3.218, 8.514, 19.408], [1.484, 9.716, 19.867], [8.533, 7.196, 19.498], [1.747, 7.347, 18.63], [1.454, 8.656, 23.413], [2.182, 6.517, 16.832], [8.455, -0.469, 21.942], [3.091, 9.737, 17.788], [6.909, 4.331, 13.239], [6.826, 8.432, 19.278], [3.205, 2.11, 23.051], [8.859, 5.746, 12.595], [4.899, 0.518, 15.905], [5.142, 3.088, 15.599], [9.866, 7.252, 15.619], [5.77, 8.656, 14.931], [0.898, 5.525, 12.816], [0.461, 3.576, 16.377], [8.418, 0.669, 16.89], [1.351, 4.427, 14.089], [8.995, 8.528, 14.71], [6.771, 7.0, 17.694], [6.748, 7.92, 10.978], [1.494, -0.127, 14.523], [0.795, 1.953, 16.906], [3.316, 4.8, 17.84], [8.973, 5.698, 15.554], [6.258, 6.187, 11.588], [1.122, 7.53, 15.492]]}, "run_times": ["melt and quench of 2 cells with the learned potential PET-MAD, 64 runs (162 atoms): 1,942 to 4,843 s each on 4 vCPUs (AMD EPYC, Intel Xeon).", "r²SCAN relaxation, 128 runs (162 atoms): 213 to 3,487 s each on 16 vCPUs (AMD EPYC, Intel Xeon).", "HSE06 single point, 4 runs (162 atoms): 489 to 642 s each on 16 vCPUs (AMD EPYC)."]}